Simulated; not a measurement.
{"formula": "ZrTiAu4", "space_group": "P4/mmm", "property": "plasma frequency and Fermi velocity", "method": {"name": "r²SCAN", "program": "The DFT code and BoltzTraP2 26.3.1", "known_error": "In our tests on 28 metals, its plasma frequencies missed the measured ones by 13% in the median and were mostly too high, most of all in the magnets Fe and FeSn, at 1.7 and 2.6 times the measured."}, "notes": ["BoltzTraP2 interpolated the bands from 192 irreducible k-points. The sums over the Fermi surface are at 300 K, without spin–orbit coupling. The plasma frequency is Drude's, unscreened. All electrons are taken to have one mean free path λ, which isn't calculated. Correlations that make electrons heavier are left out.", "These are the figures of the magnetic order that is given, and can change much with that order.", "The remaining notes are on the crystal's structure and ground state.", "r²SCAN can give a metal moments that are too large, or that the real one lacks, and can choose the wrong order."], "values": {"plasma_frequency_eV": 2.34, "rms_fermi_velocity_1e5_m_per_s": 3.33, "resistivity_times_mean_free_path_1e-16_ohm_m2": 32.4, "lowest_plasma_frequency_eV": 1.5, "highest_plasma_frequency_eV": 2.67, "resistivity_times_mean_free_path_along_best_axis_1e-16_ohm_m2": 25.2, "resistivity_times_mean_free_path_along_worst_axis_1e-16_ohm_m2": 77.0, "spin_polarisation_of_current_percent": -2}, "structure": {"cell": {"a": 3.511, "c": 8.697}, "sites": [["Zr", "1a", 0, 0, 0], ["Ti", "1d", 0.5, 0.5, 0.5], ["Au", "2g", 0, 0, 0.3393], ["Au", "2h", 0.5, 0.5, 0.1734]], "relaxed_in": "r²SCAN", "starting_structure": "a calculated one from the Alexandria database"}, "ground_state": {"method": "r²SCAN", "program": "dft", "energy_above_hull_meV_per_atom": 12, "magnetic_order": "ferromagnetic"}, "notes_on_the_results": {"notes": ["The plasma frequency is 2.67 eV in the ab plane and 1.50 along c, with a root mean square of 2.34.", "The resistivity times λ is 25.2 × 10⁻¹⁶ Ω m² in the ab plane and 77.0 along c, with a harmonic mean of 32.4.", "The mean plasma frequency is 1.64 eV for the majority spin and 1.67 eV for the minority spin, which add in squares. In these sums the two spins have 0.23 and 0.10 states per eV and atom, with root-mean-square velocities of 2.80 and 4.29 × 10⁵ m/s. With one relaxation time, the current's spin polarisation is 2%, in favour of the minority spin."]}, "run_times": {"this_property": ["r²SCAN single point with band energies (6 atoms, 784 k-points, bands at 84 k-points, spin-polarised): 22 s on 4 vCPUs (AMD EPYC).", "r²SCAN single point with band energies, 2 runs (6 atoms, 784 k-points, spin-polarised): 12 s (bands at 192 k-points) and 14 s (bands at 320 k-points) on 16 vCPUs (AMD EPYC).", "BoltzTraP2, band interpolation and Boltzmann transport, 2 runs (6 atoms, 8 bands): 6 s (84 irreducible k-points) and 6 s (192 irreducible k-points) on 4 vCPUs (AMD EPYC).", "Together these used 9.2 vCPU-minutes."]}}